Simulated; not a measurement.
{"formula": "Ta2MnCo", "space_group": "Fm-3m", "property": "Bader charges", "method": {"name": "r²SCAN, with Bader's analysis of the density", "program": "our DFT code", "known_error": "In our tests on over 100 crystals, our DFT code's and VASP's mean charges of an element differed by 0.01 e in the median, and by about 0.3 e at most, in perchlorates, where our DFT code's match a calculation with all the electrons."}, "notes": ["A Bader charge is not an oxidation state: in a salt it's usually smaller, and in an alloy it also counts how the atoms share the space.", "Our own script averages the atoms' charges, and gives any maximum of the density on a bond between two like atoms of a non-metal or metalloid to those atoms.", "Electrons between the atoms, as in an electride, count as an atom's unless the density has a maximum there.", "The values leave out spin–orbit coupling.", "The remaining notes are on the crystal's structure and ground state.", "r²SCAN puts the magnetic metals Cr, Fe and Co too low in energy beside many of their compounds, so one that has been made can seem unstable, most of all where that element is among its competing phases.", "r²SCAN can give a metal moments that are too large, or that the real one lacks, and can choose the wrong order."], "structure": {"cell": {"a": 6.116}, "sites": [["Ta", "8c", 0.25, 0.25, 0.25], ["Mn", "4a", 0, 0, 0], ["Co", "4b", 0.5, 0.5, 0.5]], "relaxed_in": "r²SCAN", "starting_structure": "a calculated one from the Alexandria database"}, "values": {"mean_charges_e": {"Ta": 0.82, "Mn": -0.85, "Co": -0.79}, "mean_basin_volumes_Å3": {"Ta": 14.6, "Mn": 14.3, "Co": 13.6}}, "ground_state": {"method": "r²SCAN", "program": "our DFT code", "energy_above_hull_meV_per_atom": 46, "magnetic_order": "ferromagnetic"}, "run_times": {"this_property": ["Our DFT code, r²SCAN single point with Bader charges (4 atoms, 16×16×16 k-mesh, spin-polarised): 52 s on 4 vCPUs (Intel Xeon)."]}}